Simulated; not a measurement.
{"formula": "RhCu3Al4", "space_group": "P4/mmm", "property": "optical response and colour of a metal", "method": {"name": "r²SCAN", "program": "dft", "known_error": "In our tests on 21 metals, its reflectance near 633 nm missed the measured one by 4 percentage points in the median, but by 19 to 28 in copper, TiN and AuAl₂, and in an earlier test by 38 in VN."}, "notes": ["The spectrum is that of independent particles, without local fields or spin–orbit coupling. The free electrons' damping isn't calculated, but taken as 0.1 eV. The transitions between bands are smeared by 0.1 eV, and their lifetimes, which would smooth peaks and dips, are left out.", "A reflectance is a flat surface's at normal incidence, and the colour is that of its mirror reflection in daylight. They and ε are means over polarisations. The film is free-standing and has that mean ε, and the sunlight is AM1.5G. The sphere is far smaller than the wavelength, and a value for a range is a mean over photon energy.", "r²SCAN puts the filled d bands of Cu too high, so any transitions from them begin too low, in a true metal by some tenths of an eV.", "The lowest plasmon is taken as the first energy at which ε₁ rises through zero with an ε₂ under 2, or under 5 if that zero is sharp. The strongest peak of energy loss can lie far higher. Over 8 eV ε₁ often grazes zero, so the plasmon can be many eV wide, and another zero could have counted. Its energy hasn't been tested against measurement."], "values": {"unscreened_plasma_energy_of_free_electrons_eV": 5.72, "least_unscreened_plasma_energy_over_polarisations_eV": 4.99, "polarisation_of_plasmon_and_onset": "across c", "lowest_plasmon_eV": 18.03, "interband_onset_eV": null, "reflectance_percent": {"450 nm": 61, "550 nm": 65, "633 nm": 66, "650 nm": 66}, "permittivity_at_633_nm": {"ε1": -11, "ε2": 25}, "interband_ε2": {"0.5 eV": 44, "0.75 eV": 38, "1 eV": 50, "1.25 eV": 44, "1.5 eV": 40, "2 eV": 24, "3 eV": 15, "5 eV": 6.9}, "plasmonic_quality_−ε1/ε2_at_633_nm": 0.44, "colour_CIELAB": {"L*": 84, "a*": 0, "b*": 3, "C*": 3}, "sunlight_absorbed_by_an_opaque_piece_percent": 32, "daylight_through_a_10_nm_film_percent": 19, "width_of_hyperbolic_range_eV": 0.0, "absorption_of_a_small_sphere_in_water_um2_per_um3": {"400 to 700 nm": 13, "700 to 1350 nm": 3.4}, "mean_interband_ε2_from_800_to_2500_nm": 43}, "structure": {"cell": {"a": 2.968, "c": 11.821}, "sites": [["Rh", "1a", 0, 0, 0], ["Cu", "1b", 0, 0, 0.5], ["Cu", "2g", 0, 0, 0.252], ["Al", "2h", 0.5, 0.5, 0.1244], ["Al", "2h", 0.5, 0.5, 0.3741]], "relaxed_in": "r²SCAN", "starting_structure": "a calculated one from the Alexandria database"}, "ground_state": {"method": "r²SCAN", "program": "dft", "energy_above_hull_meV_per_atom": 53, "magnetic_order": "none"}, "notes_on_the_results": {"notes": ["The free electrons' plasma energy is 5.72 eV (6.0 across c and 5.0 along c). The plasmon is given for light polarised across c, where the crystal conducts best. With the transitions between bands, the lowest plasmon lies at 18.03 eV, where that polarisation's ε₁ rises through zero and ε₂, with the free electrons' part, is 0.62.", "Up to 8 eV, the mean ε₂ of the transitions between bands has a local peak of 50 at 1.0 eV. For light polarised across c, the ε₂ of the transitions between bands is already over 1 at 0.3 eV, the lowest energy that is looked at, so no onset is given. A clear window, in which it stays under 1 just above the plasmon, is looked for only where the plasmon lies under 5 eV.", "The absorption of a small sphere of it in water has no strong, clear peak between 0.5 and 5 eV, but rises to 74 μm² per μm³ by 5 eV. The sphere's plasmon needs ε₁ near −3.5 and a small ε₂.", "From 0.67 eV to 0.99 eV, ε₁ is negative for one polarisation and positive for another. But to count as hyperbolic it has to be larger in size than ε₂ in both, and no such range is 0.05 eV wide. Within that stretch it comes nearest at 0.80 eV, where ε is −33 + 39i across c and 25 + 66i along c."]}, "run_times": {"this_property": ["r²SCAN single point with independent-particle optics (8 atoms, 576 k-points, 288-point k-mesh for the optics, 83 bands, k·p interpolation between the k-points): 34 s on 4 vCPUs (AMD EPYC)."]}}